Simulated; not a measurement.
{"formula": "Sc3OsC3", "space_group": "Cmcm", "property": "Mössbauer parameters", "of": {"nucleus": "189Os"}, "method": {"name": "r²SCAN", "program": "dft", "known_error": "These runs use's own PAW data, which differ from the ground state's."}, "notes": ["The parameters are for atoms at rest. Velocities are for the γ ray of 36.2 keV. The coupling is eQVzz, for the ground level's tabulated quadrupole moment Q of +860 mb (Stone, IAEA, INDC(NDS)-0833, 2021).", "The isomer shift is against a source of ¹⁸⁹Ir, from the density at the nucleus by a straight line that is fitted to the measured shifts of 5 sites. So few sites, none of them in an alloy, make the known error itself unsure, and three of them are complex ions, which we calculated in salts of our own choice. We haven't compared this nucleus's calculated couplings with measured ones.", "Spin–orbit coupling is left out, which can move the gradients at and beside Os. In our tests it moved some heavy elements' by next to nothing, and Bi's in Bi₂Se₃ by over half."], "values": {"sites": {"Os": {"isomer_shift_mm_per_s": -1.94, "quadrupole_coupling_mm_per_s": -30.13, "Vzz_1e21_V_per_m2": -42.3, "asymmetry": 0.45, "Vzz_axis": "along a"}}}, "structure": {"cell": {"a": 8.285, "b": 9.732, "c": 4.725}, "sites": [["Sc", "4c", 0, 0.1079, 0.25], ["Sc", "8g", 0.22, 0.3805, 0.25], ["Os", "4c", 0, 0.686, 0.25], ["C", "4c", 0, 0.8808, 0.25], ["C", "8g", 0.2184, 0.622, 0.25]], "relaxed_in": "r²SCAN", "starting_structure": "a calculated one from the Alexandria database"}, "ground_state": {"method": "r²SCAN", "program": "dft", "energy_above_hull_meV_per_atom": 7, "magnetic_order": "none"}, "notes_on_the_results": {"notes": ["By Löwdin's projections in the DFT code, Os's d orbitals hold 6.61 electrons, and dxy + dx²−y² − (dxz + dyz)/2 − dz² is +0.38, with z along the axis of Vzz. These counts move charge from anions to cations, so they compare only between sites with like neighbours, and to about 0.03 electron. A positive imbalance makes Vzz more positive, but uneven p orbitals, which aren't counted, often outweigh it."]}, "run_times": {"this_property": ["r²SCAN single point with electric field gradients (14 atoms, 1,000 k-points): 58 s on 4 vCPUs (Intel Xeon).", "r²SCAN single point with electric field gradients on a coarser k-mesh as a check (14 atoms, 512 k-points): 58 s on 4 vCPUs (Intel Xeon).", "r²SCAN single point (14 atoms, 512 k-points): 10 s on 16 vCPUs (Intel Xeon).", "Together these used 10 vCPU-minutes."]}}